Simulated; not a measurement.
{"formula": "Co2Te3", "space_group": "R-3c", "property": "magnetic moments under pressure", "method": {"name": "r²SCAN, from cells of slightly less and more volume with the shape and atoms relaxed, at 0 K", "program": "dft", "known_error": "In our tests of r²SCAN on three strongly magnetic metals, the net moment's fall with pressure was within 12% of the measured one in two of them, but three times too small in YFe₂, and in 29 crystals whose d ln m/d ln V was 1 or more, another meta-GGA found no magnetic order in half, and typically differed by a factor of two in the rest."}, "notes": ["The values leave out spin–orbit coupling.", "The remaining notes are on the crystal's structure and ground state.", "r²SCAN can give a metal moments that are too large, or that the real one lacks, and can choose the wrong order.", "r²SCAN puts the magnetic metals Cr, Fe and Co too low in energy beside many of their compounds, so this crystal's energy above the hull may be too high."], "caution": "The crystal's structure or ground state is in some doubt; see the notes after the results.", "values": {"log_moment_slope_with_log_volume": 2.09, "hydrostatic_bulk_modulus_GPa": 73.2}, "structure": {"cell": {"a": 6.751, "c": 15.927}, "sites": [["Co", "12c", 0, 0, 0.162], ["Te", "18e", 0.3247, 0, 0.25]], "relaxed_in": "r²SCAN", "starting_structure": "a calculated one from the Alexandria database"}, "ground_state": {"method": "r²SCAN", "program": "dft", "energy_above_hull_meV_per_atom": 73, "magnetic_order": "ferromagnetic", "kind_of_order_is_decided_in_this_method": false}, "notes_on_the_results": {"notes": ["With 2% less and more volume (steps of 0.02 in ln V), and the shape and atoms relaxed, in the same magnetic order, the pressure changes by +1.53 and −1.40 GPa, which is a bulk modulus of 73.2 GPa. Each 1% of volume changes a by 0.31% and c by 0.39%.", "The integral of the spin density's size, which is 0.56 μB per atom, changes by −4.36% when squeezed and by +4.01% when stretched, so d ln m/d ln V is 2.09. The net moment changes by −0.047 and +0.027 μB per formula unit.", "The remaining notes are on the crystal's structure and ground state.", "The magnetic order is undecided, since the lowest states are too close to rank with confidence."]}, "run_times": {"this_property": ["r²SCAN relaxation in a fixed cell, 5 runs (10 atoms, 448 k-points, spin-polarised): from 23 s to 39 s (both of those: 3 steps) on 16 vCPUs (Intel Xeon), summing to 2.7 min."]}}